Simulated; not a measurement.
{"formula": "Ca2Au7Sn2", "space_group": "C2/m", "property": "relaxed structure and formation energy", "method": {"name": "r²SCAN", "program": "dft", "known_error": "On alloys and other crystals with few anions or none in our tests, it missed measured formation enthalpies by 0.05 eV per atom and volumes by 1.5% on average. Its competing phases and elements may have used any of our builds. Put on one zero, their energies agreed within 0.13 meV per atom in nine of ten, but about one magnetic run in fifty ended in another state."}, "notes": ["The values with spin–orbit coupling rest on a further run, with no atom moved. All the others leave it out.", "The hull is built from a list of measured and predicted phases of these elements, in the same method. Most of those were relaxed by a learned potential and then loosely by DFT, which in a few left the potential's cell as it was.", "In our tests the cohesive energies of 22 transition metals missed by 0.4 eV per atom on average, and a compound carries its elements' errors in proportion.", "The states at the Fermi level are averaged over about 0.1 eV.", "A label such as Au1 counts that element's sites, in the structure's order.", "The formation energy is relative to fcc Ca, fcc Au and grey Sn.", "Our list of phases has no other structure of this formula, so none was compared.", "r²SCAN puts grey tin, the reference for Sn, about 0.1 eV per atom too far below white tin, the metal (against the real difference in Mehl et al., arXiv:2010.07168). So a metal's formation energy can be about 0.1 eV too high for each Sn atom, as our fit to measured intermetallics also finds, with a wide scatter. That changes its energy above the hull only where elemental Sn is a competing phase."], "values": {"formation_energy_eV_per_atom": -0.453, "energy_above_hull_meV_per_atom": 44, "cohesive_energy_eV_per_atom": 3.6, "band_gap_eV": 0.0, "states_at_fermi_level_per_eV_per_atom": 0.41, "unenhanced_sommerfeld_coefficient_mJ_per_K2_per_mol_of_atoms": 0.97, "density_g_per_cm3": 11.92, "volume_Å3_per_atom": 21.48, "magnetic_order": "none", "formation_energy_with_spin_orbit_eV_per_atom": -0.457, "band_gap_with_spin_orbit_eV": 0.0, "states_at_fermi_level_with_spin_orbit_per_eV_per_atom": 0.39, "dimensions_of_bonding": 3, "is_polar": false, "nearest_neighbours_Å": {"Au–Au": 2.77, "Au–Sn": 2.77, "Ca–Au": 3.08}, "neighbours": {"Ca": "10 Au at 3.08 to 3.38 Å and 2 Sn at 3.42 Å [2 more Sn at 4.04 Å]", "Au1": "6 Au (4 at 2.77 and 2 at 2.84 Å), 2 Sn at 3.33 Å and 4 Ca at 3.38 Å [distorted icosahedron]", "Au2": "2 Sn at 2.80 and 2.92 Å, 5 Au (1 at 2.84, 2 at 2.86 and 2 at 2.93 Å) and 2 Ca at 3.22 Å", "Au3": "6 Au at 2.77 to 3.30 Å, 2 Sn at 2.77 and 3.09 Å and 3 Ca (1 at 3.08, 1 at 3.09 and 1 at 3.20 Å)", "Sn": "7 Au at 2.77 to 3.33 Å and 2 Ca at 3.42 Å [2 more Ca at 4.04 Å]"}, "shortest_distances_of_other_pairs_Å": {"Sn–Sn": 3.83, "Ca–Ca": 3.98}, "lowest_mixture_of_other_formulas": [{"formula": "Ca4Au10Sn3", "space_group": "Cmce", "share_of_atoms": 0.442, "formation_energy_eV_per_atom": -0.61, "structure_is_by_analogy": true}, {"formula": "Ca2Au7", "space_group": "Cmcm", "share_of_atoms": 0.351, "formation_energy_eV_per_atom": -0.571, "structure_is_by_analogy": true}, {"formula": "AuSn", "space_group": "P6_3/mmc", "share_of_atoms": 0.208, "formation_energy_eV_per_atom": -0.13, "structure_is_from": "the Materials Project"}], "energy_above_that_mixture_meV_per_atom": 44}, "structure": {"cell": {"a": 10.31, "b": 9.492, "c": 5.467, "beta": 117.95}, "sites": [["Ca", "4g", 0, 0.2095, 0], ["Au", "2c", 0, 0, 0.5], ["Au", "4i", 0.2524, 0, 0.0276], ["Au", "8j", 0.1646, 0.2452, 0.6579], ["Sn", "4i", 0.3441, 0, 0.5973]], "relaxed_in": "r²SCAN", "before_relaxation": {"source": "a calculated one from the Alexandria database", "space_group": "C2/m", "cell": {"a": 10.217, "b": 9.692, "c": 5.544, "beta": 119.11}, "sites": [["Ca", "4g", 0, 0.1985, 0], ["Au", "2c", 0, 0, 0.5], ["Au", "4i", 0.27, 0, 0.0326], ["Au", "8j", 0.1662, 0.2449, 0.6588], ["Sn", "4i", 0.3663, 0, 0.6141]]}}, "notes_on_the_results": {"notes": ["DFT reaches this structure both by itself and after a learned potential has taken the relaxation's first steps. No distortion of lower symmetry was looked for, except any that an order of spins or orbitals brings, so the crystal may be unstable against one.", "No lower state came from starting with parallel spins."]}, "run_times": {"relaxation_and_ground_state": ["The learned potential PET-MAD, first guess at the structure, which DFT may not use (11 atoms): 9 s on 4 vCPUs (Intel Xeon).", "r²SCAN single point, 3 runs (11 atoms): from 16 s (45 k-points, spin-polarised) to 17 s (144 k-points, light settings) on 4 vCPUs (AMD EPYC), summing to 49 s.", "r²SCAN single point, 3 runs (11 atoms): from 11 s (144 k-points, spin-polarised, light settings) to 14 s (441 k-points) on 16 vCPUs (AMD EPYC), summing to 37 s.", "r²SCAN relaxation, 3 runs (11 atoms): from 13 s (75 k-points, 5 steps) to 20 s (175 k-points, 7 steps) on 16 vCPUs (AMD EPYC), summing to 47 s.", "r²SCAN single point with band energies (11 atoms, 224 k-points, bands at 287 k-points): 23 s on 16 vCPUs (AMD EPYC).", "r²SCAN single point with density of states (11 atoms, 90 k-points, 720-point k-mesh for the density of states): 14 s on 16 vCPUs (AMD EPYC).", "r²SCAN+SOC single point with density of states (11 atoms, 90 k-points, 720-point k-mesh for the density of states): 67 s on 16 vCPUs (AMD EPYC).", "Together these used 54 vCPU-minutes."]}}